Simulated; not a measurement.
{"material": "amorphous Zr₅₆Nb₂₆Hf₁₈ oxide", "family": "optical oxide films and glasses", "design": {"base": "Zr", "second": "Hf", "second_percent": 18, "third": "Nb", "third_percent": 26, "fourth": null, "fourth_percent": 0}, "nominal_atomic_percent": {"Hf": 5.75, "Nb": 8.31, "O": 68.05, "Zr": 17.89}, "method": "One cell of this glass, which learned potentials quenched from the melt and DFT then relaxed. One cell's values scatter about the glass's. Springs kept the hot anions from pairing. So fast a quench leaves more disorder than a real glass has, and the composition may really crystallise or unmix. VASP then calculated the cells in r²SCAN+rVV10 at one k-point, without spin. A cell counts as relaxed if no force is over 0.15 eV/Å. A learned potential proposes how the ions follow a strain or a field, and directions in which it slides are pinned. That can leave one cell's modulus a fifth too high. The moduli are Voigt's averages, an upper bound. Neighbours are counted within 1.32 times the cation's usual distance to its three nearest anions, and their means are over the cations. The mean bond length averages each kind of bond's median. The formation energy is from the elements' crystals and molecules, whose runs had their own cutoff and k-meshes, with no correction. The electrons' responses are plain r²SCAN's. The spectrum is of independent electrons on a finer mesh, with the empty bands raised by HSE06's shift. Tauc's line is fitted where α is 30,000 to 200,000 per cm, and no gap is given where it ends well below the cells' lowest transitions. The index is at 633 nm, from ε∞ in a finite field, with that spectrum's dispersion.", "check_against_measurements": {"summary": "Against measurements on dense films and bulk glasses of oxides and oxynitrides, this method's mean error, and its root-mean-square error in a change, were: density 1% low and 5% (45 cases); Young's modulus 18% low and 21% (29 cases); index 1% high and 3% (34 cases); dielectric constant κ 3% low and 37% (76 cases); Tauc gap 13% low and 23% (31 cases, and 1 with no value). Over amorphous materials of all sorts, they were 1% high and 2% for 50 bond lengths, and 1% high and 13% for 53 coordination numbers. No formation energy or thermal conductivity was compared.", "properties": {"density": {"bar": "met", "least_change_taken_as_resolved": "12%"}, "Young's modulus": {"bar": "missed, with an error in a change of 21% (23% among films), against a bar of 11% and 64% for predicting no change", "least_change_taken_as_resolved": "26%"}, "refractive index": {"bar": "missed, with an error in a change of 4.1% among films, against a bar of 3.5% and 19% for predicting no change", "least_change_taken_as_resolved": "7%"}, "dielectric constant κ": {"bar": "missed, with an error in a change of 37% (45% among films), against a bar of 15% and 90% for predicting no change", "least_change_taken_as_resolved": "57%"}, "Tauc gap": {"bar": "missed, with an error in a change of 23%, against a bar of 9% and 39% for predicting no change", "least_change_taken_as_resolved": "26%"}, "mean bond length": {"bar": "missed, with an error in a change of 2.7% among films, against a bar of 2% and 22% for predicting no change", "least_change_taken_as_resolved": "4%"}, "mean coordination number": {"bar": "missed, with an error in a change of 13% (15% among films), against a bar of 10% and 69% for predicting no change", "least_change_taken_as_resolved": "17%"}}}, "known_limit": "In the comparison with measurements, five of nine films with much La or Zr had a calculated κ of 1.6 to 1.8 times the measured one, though two of LaLuO₃ had a third too little. So a rise in κ that comes from adding either may not be real.", "atoms_in_the_cell": {"Hf": 6, "Nb": 8, "O": 68, "Zr": 18}, "density_g_per_cm3": 5.885, "youngs_modulus_gpa": 121.693, "mean_coordination": 6.344, "mean_bond_length_angstrom": 2.097, "formation_energy_ev_per_atom": -3.434, "bulk_modulus_gpa": 105.971, "shear_modulus_gpa": 46.497, "failures": [], "structure_from_the_learned_potential": {"cubic_cell_side_angstrom": 10.875, "positions_angstrom": {"Hf": [[0.957, 5.2, 6.846], [4.012, 10.175, 1.432], [9.255, 3.6, 6.339], [5.653, 10.728, 9.654], [1.093, 0.142, 2.411], [5.839, 8.39, 4.128]], "Nb": [[6.307, 5.138, 2.493], [7.672, 0.11, 4.747], [1.627, 10.603, 9.645], [9.493, 7.821, 5.589], [1.473, 7.516, 1.629], [7.229, 2.423, 0.432], [5.966, 5.119, 9.919], [4.43, 0.115, 5.944]], "O": [[6.751, 7.142, 2.8], [3.137, 9.7, 5.669], [9.415, 3.593, 4.282], [7.239, 9.742, 3.489], [9.358, 6.546, 10.447], [3.151, 1.724, 6.014], [8.888, 9.338, 9.143], [9.054, 0.799, 3.848], [6.149, 6.169, 8.398], [4.651, 4.477, 5.74], [2.05, 6.518, 3.009], [0.335, 8.348, 5.656], [7.574, 0.695, 10.514], [4.422, 4.091, 9.105], [4.766, 6.951, 5.085], [1.327, 6.159, 0.05], [2.416, 6.432, 6.006], [9.992, 5.737, 5.71], [2.059, 0.036, 0.691], [5.064, 1.004, 0.972], [7.336, 4.229, 6.751], [1.227, 9.531, 8.174], [5.962, 9.724, 5.875], [10.318, 0.743, 1.438], [10.83, 0.774, 9.656], [1.267, 4.628, 4.803], [0.654, 3.724, 10.231], [9.038, 3.093, 0.463], [5.633, 3.314, 3.162], [6.785, 6.101, 0.491], [8.702, 9.712, 5.879], [2.174, 1.44, 8.795], [3.446, 7.789, 8.275], [0.532, 1.638, 3.644], [5.522, 9.321, 0.357], [8.551, 5.136, 2.166], [4.587, 5.678, 2.667], [9.212, 2.243, 7.978], [7.233, 7.532, 5.854], [9.097, 7.586, 7.498], [7.585, 2.055, 2.182], [8.773, 9.086, 1.135], [7.239, 3.692, 9.559], [10.267, 4.486, 7.962], [10.52, 6.633, 1.823], [3.132, 3.519, 3.62], [6.851, 5.041, 4.379], [9.234, 7.295, 3.783], [0.439, 2.822, 6.413], [5.481, 1.849, 9.364], [4.41, 0.181, 7.764], [7.086, 0.135, 8.03], [0.299, 9.143, 10.551], [5.77, 1.022, 4.615], [3.037, 3.435, 0.643], [3.02, 0.884, 2.818], [0.974, 9.064, 2.608], [0.84, 6.863, 8.006], [4.447, 9.301, 3.131], [4.226, 6.055, 10.535], [3.025, 8.286, 0.801], [5.841, 3.775, 0.838], [7.84, 1.982, 5.859], [0.059, 4.008, 2.186], [5.927, 8.832, 8.798], [5.483, 2.304, 6.865], [3.601, 10.122, 9.879], [2.134, 3.994, 8.09]], "Zr": [[10.239, 5.373, 3.618], [9.609, 2.368, 2.557], [2.19, 8.261, 6.832], [9.399, 10.46, 10.768], [2.614, 4.708, 10.132], [7.475, 9.036, 7.556], [3.858, 2.415, 8.054], [6.111, 5.912, 6.299], [8.42, 7.246, 1.604], [4.353, 8.005, 9.973], [4.1, 2.531, 2.02], [10.331, 7.777, 9.18], [7.178, 2.14, 8.018], [6.165, 3.095, 5.091], [10.306, 4.898, 0.446], [0.293, 2.596, 8.588], [3.336, 5.493, 4.374], [1.776, 2.601, 4.796]]}}, "structure_relaxed_by_dft": {"cubic_cell_side_angstrom": 10.864, "positions_angstrom": {"Hf": [[0.952, 5.197, 6.841], [4.007, 10.177, 1.441], [9.242, 3.612, 6.323], [5.643, 10.715, 9.631], [1.085, 0.145, 2.415], [5.851, 8.378, 4.13]], "Nb": [[6.308, 5.136, 2.497], [7.675, 0.12, 4.747], [1.643, 10.573, 9.64], [9.486, 7.819, 5.584], [1.452, 7.519, 1.605], [7.178, 2.404, 0.43], [5.954, 5.106, 9.912], [4.439, 0.113, 5.936]], "O": [[6.746, 7.14, 2.797], [3.139, 9.694, 5.661], [9.404, 3.599, 4.265], [7.239, 9.738, 3.492], [9.333, 6.54, 10.43], [3.151, 1.724, 6.008], [8.899, 9.324, 9.141], [9.056, 0.792, 3.836], [6.15, 6.173, 8.404], [4.639, 4.468, 5.745], [2.02, 6.512, 2.997], [0.347, 8.328, 5.654], [7.562, 0.681, 10.491], [4.419, 4.088, 9.093], [4.759, 6.952, 5.089], [1.309, 6.172, 0.027], [2.418, 6.423, 6.004], [9.992, 5.715, 5.707], [2.058, 0.039, 0.698], [5.072, 1.019, 0.972], [7.318, 4.218, 6.763], [1.212, 9.497, 8.176], [5.968, 9.72, 5.879], [10.316, 0.756, 1.429], [10.823, 0.756, 9.646], [1.276, 4.63, 4.795], [0.657, 3.709, 10.211], [9.006, 3.088, 0.457], [5.627, 3.318, 3.156], [6.763, 6.108, 0.49], [8.702, 9.704, 5.881], [2.173, 1.422, 8.782], [3.452, 7.768, 8.283], [0.529, 1.659, 3.621], [5.516, 9.323, 0.353], [8.512, 5.129, 2.17], [4.586, 5.689, 2.665], [9.2, 2.236, 7.966], [7.232, 7.521, 5.848], [9.109, 7.571, 7.488], [7.56, 2.052, 2.181], [8.782, 9.093, 1.148], [7.233, 3.682, 9.562], [10.251, 4.477, 7.967], [10.493, 6.618, 1.806], [3.12, 3.522, 3.611], [6.848, 5.037, 4.393], [9.229, 7.275, 3.784], [0.422, 2.829, 6.393], [5.488, 1.856, 9.37], [4.413, 0.182, 7.762], [7.087, 0.132, 8.019], [0.325, 9.123, 10.56], [5.761, 1.025, 4.601], [3.027, 3.433, 0.627], [3.025, 0.871, 2.814], [0.952, 9.055, 2.6], [0.856, 6.841, 8.008], [4.452, 9.288, 3.131], [4.215, 6.034, 10.541], [3.028, 8.28, 0.807], [5.817, 3.777, 0.84], [7.841, 1.991, 5.837], [0.058, 4.013, 2.163], [5.923, 8.82, 8.79], [5.481, 2.28, 6.856], [3.594, 10.105, 9.869], [2.134, 3.978, 8.068]], "Zr": [[10.249, 5.374, 3.608], [9.587, 2.375, 2.543], [2.203, 8.249, 6.833], [9.38, 10.468, 10.759], [2.599, 4.712, 10.104], [7.487, 9.024, 7.567], [3.847, 2.412, 8.042], [6.095, 5.905, 6.305], [8.41, 7.243, 1.585], [4.374, 7.98, 9.984], [4.084, 2.546, 2.018], [10.344, 7.762, 9.182], [7.175, 2.143, 8.014], [6.148, 3.098, 5.089], [10.271, 4.873, 0.424], [0.286, 2.58, 8.575], [3.32, 5.507, 4.357], [1.769, 2.598, 4.798]]}}, "run_times": ["melt and quench on the learned potential PET-MAD-S 1.6 (with VASP's single points, to correct its pressure), 6 runs (100 to 104 atoms): 5,436 to 6,025 s each on 4 vCPUs (Intel Xeon).", "r²SCAN+rVV10 relaxation in VASP, 6 runs (100 to 104 atoms): 302 to 1,540 s each on 16 vCPUs (AMD EPYC, Intel Xeon).", "r²SCAN response to a field in VASP, 4 runs (100 to 104 atoms): 2,064 to 3,366 s each on 16 vCPUs (AMD EPYC).", "r²SCAN+rVV10 force constants in VASP, 4 runs (100 to 104 atoms): 432 to 932 s each on 16 vCPUs (AMD EPYC, Intel Xeon).", "r²SCAN+rVV10 elastic constants in VASP, 6 runs (100 to 104 atoms): 825 to 1,786 s each on 16 vCPUs (AMD EPYC, Intel Xeon).", "HSE06 levels in VASP, 4 runs (100 to 104 atoms): 222 to 403 s each on 16 vCPUs (AMD EPYC, Intel Xeon).", "r²SCAN optical spectrum in VASP, 4 runs (100 to 104 atoms): 733 to 972 s each on 16 vCPUs (AMD EPYC, Intel Xeon)."]}